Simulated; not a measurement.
{"formula": "K4NaNp3O12", "space_group": "I4/mmm", "property": "magnetic ground state among collinear orders", "method": {"name": "r²SCAN+U (U = 1 eV on Np)", "program": "dft", "known_error": "Our tests don't give its error for the magnetic order of a compound of Np or Pu, and it can choose the wrong order, or give one to a crystal that really has none."}, "notes": ["The moments are spins alone, and a site's is that within a sphere whose radius is about 0.4 of its atom's shortest bond.", "A label such as Np2 counts that element's sites, in the structure's order.", "The values with spin–orbit coupling rest on a further run, with no atom moved and the spins started along c. All the others leave it out. A small change in an actinide's spin doesn't show that the coupling matters little.", "The moments on neptunium are the spins alone, without the orbital moment, which opposes the spin and is usually as large or larger. The real moments on neptunium, and their order, may be quite different, or they may vanish.", "With spin–orbit coupling a gap in r²SCAN+U is usually too narrow, so it needn't be nearer the real one than the gap without.", "With a U, an order of the f orbitals can distort a crystal far more than it really does."], "caution": "Some of these results are doubtful; see the notes after them.", "values": {"magnetic_order": "antiferromagnetic", "kind_of_order_is_decided_in_this_method": true, "net_moment_μB_per_formula_unit": 0.0, "site_moments_μB": {"Np2": [0.91, -0.91], "O3": [0.04, -0.04]}, "with_spin_orbit": {"sizes_of_spin_moments_μB": {"Np": {"from": 0.0, "to": 0.84}}}, "without_it_on_the_same_k_points": {"sizes_of_spin_moments_μB": {"Np": {"from": 0.0, "to": 0.91}}}, "list_of_orders": [{"order": "the ground state's order (spins opposed in all of the Np2–Np2 pairs at 4.28 Å and all at 6.06 Å)", "energy_meV_per_magnetic_atom": -8.2}, {"order": "spins opposed in all of the Np2–Np2 pairs at 4.28 Å and none at 6.06 Å", "energy_meV_per_magnetic_atom": -7.9}, {"order": "spins opposed in all of the Np2–Np2 pairs at 4.28 Å and half at 6.06 Å", "energy_meV_per_magnetic_atom": -7.8}, {"order": "spins opposed in half of the Np2–Np2 pairs at 4.28 Å and half at 6.06 Å", "energy_meV_per_magnetic_atom": -3.8}, {"order": "parallel spins", "energy_meV_per_magnetic_atom": 0}]}, "structure": {"cell": {"a": 8.565, "c": 8.555}, "sites": [["K", "8f", 0.25, 0.25, 0.25], ["Na", "2a", 0, 0, 0], ["Np", "2b", 0, 0, 0.5], ["Np", "4c", 0, 0.5, 0], ["O", "4d", 0, 0.5, 0.25], ["O", "4e", 0, 0, 0.2816], ["O", "8i", 0.2817, 0, 0], ["O", "8j", 0.2569, 0.5, 0]], "relaxed_in": "r²SCAN+U (U = 1 eV on Np)", "starting_structure": "a calculated one from the Alexandria database"}, "ground_state": {"method": "r²SCAN+U", "program": "dft", "energy_above_hull_meV_per_atom": 0}, "notes_on_the_results": {"notes": ["By their coarse meshes of k-points, the list's energies can be several meV off.", "The crystal's relaxation began in space group Im-3m with 20 atoms in the primitive cell, and didn't keep that symmetry.", "Spins are opposed in all of the Np2–Np2 pairs at 4.28 Å and in all at 6.06 Å. The spins form alternating (101) layers, 3.0 Å apart. In the usual cubic axes of the undistorted crystal, they are (110) layers. The pairs that O bridges at over 140° are Np–O–Np at 4.28 Å (180°), all opposed.", "This is the lowest state found from eight collinear starts. The list's distances and energies, per magnetic atom, are from rougher runs with fewer k-points, on the structure relaxed from parallel spins. With the full k-points, and relaxed only where that promised a gain, this state lies 8.3 meV per magnetic atom below parallel spins. Relaxing this order promised next to no gain, so its structure is the one to which the parallel start relaxed. The list leaves out further states, from 0.0 up. The atoms that count as magnetic here are 2/3 of the Np.", "The electrons with a U may settle in several states, and this is the lowest that a search found in this cell. The orbitals with a U have less symmetry than the starting structure, and the atoms were free to follow. A run that starts from free atoms' orbitals, with high parallel spins, ends instead in a metal. That lies 14 meV per atom above the lowest state that a search of the orbitals finds, with both on a starting guess that a learned potential had relaxed and DFT hadn't."]}}